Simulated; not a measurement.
{"formula": "CsF", "space_group": "Fm-3m", "property": "the electronic and static permittivities, Born charges and optical vibrations at Γ", "method": {"name": "the dielectric response, starting from the crystal as relaxed in HSE06+D3", "program": "our DFT code", "run_in": "HSE06+D3", "as_run": ["Our DFT code calculated the response to a field and the vibrations at Γ by perturbation theory in HSE06+D3, for the relaxed crystal."], "by_quantity": ["birefringence: HSE06+D3, of the electrons alone, at long wavelengths; in size", "refractive index: HSE06+D3, of the electrons alone, at long wavelengths"], "in_general": "Perturbation theory gives the electronic permittivity and, except in most magnets, the Born charges. Where it can't take the ground state's functional, another stands in. Harmonic vibrations give the ions' part. Against measurements, r²SCAN's electronic permittivity was typically 5% off (HSE06's 2%), at worst 31% high or 66% low, and the top frequency 3%. Across 120 crystals, r²SCAN's static permittivity was typically 4% off below 20, and 21% above. Our DFT code gives the electrons' response and force constants. A repeat uses VASP. Our own scripts take slopes where runs give only forces or Berry phases, impose symmetry and sum rules, find the modes, and apply Gonze and Lee's formulas."}, "notes": ["Our DFT code calculated the response to a field and the vibrations at Γ by perturbation theory in HSE06+D3, for the relaxed crystal."], "values": {"electronic_permittivity": 2.26, "static_permittivity": 8.2, "refractive_index": 1.503, "birefringence": 0, "lowest_optical_vibration_at_Γ_in_cm⁻¹": 128, "highest_vibration_at_Γ_without_the_longitudinal_shift_in_cm⁻¹": 128, "highest_vibration_at_Γ_with_the_longitudinal_shift_in_cm⁻¹": 244}, "structure": {"cell": {"a": 5.949}, "sites": [["Cs", "4a", 0, 0, 0], ["F", "4b", 0.5, 0.5, 0.5]], "relaxed_in": "HSE06+D3", "starting_structure": "a measured one from the Crystallography Open Database"}, "notes_on_the_results": {"notes": ["Electronic permittivity ε∞, with the ions held: 2.26. Well below the gap and above the vibrations, the mean gives a refractive index of 1.503.", "Born charges in e, as means over directions: Cs +1.32, F −1.32.", "Static permittivity, with the ions free and the cell held: 8.24. The ions' part comes from the vibration at 128 cm⁻¹, whose kinetic energy is 87% F and 13% Cs.", "Optical vibrations at Γ, without the longitudinal shift, in cm⁻¹: 128* (×3). Those marked * are infrared-active. With the field that a long polar wave brings, the highest frequency in any direction is 244 cm⁻¹."]}, "run_times": {"this_calculation": ["Our DFT code, HSE06+D3 DFPT Γ-point phonons with their ground state (2 atoms, 6×6×6 k-mesh): 48 s on 16 vCPUs (Intel Xeon).", "Our DFT code, HSE06 single point (2 atoms, 4×4×4 k-mesh): 6 s on 16 vCPUs (Intel Xeon).", "Our DFT code, HSE06 DFPT permittivity and Born charges with their ground state (2 atoms, 4×4×4 k-mesh, 4×4×4 k-mesh for the field's response in a reduced basis, 3×3×3 k-mesh for the exact exchange in that response): 14 s on 16 vCPUs (Intel Xeon).", "Together these used 18 vCPU-minutes."]}}